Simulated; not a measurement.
{"formula": "La4CoSn2", "space_group": "P2_1/m", "property": "magnetic ground state among collinear orders", "method": {"name": "r²SCAN", "program": "dft", "known_error": "On metals of V to Ni other than oxides and halides in our tests, it told rightly whether a magnet has a net moment or is an antiferromagnet in 82 of 96, made strong magnets' net moments 14% too large on average, and gave moments to 13 of 22 that have no magnetic order. Its competing phases and elements may have used any of our builds. Put on one zero, their energies agreed within 0.13 meV per atom in nine of ten, but about one magnetic run in fifty ended in another state."}, "notes": ["The values leave out spin–orbit coupling.", "r²SCAN puts the magnetic metals Cr, Fe and Co too low in energy beside many of their compounds, so one that has been made can seem unstable, most of all where that element is among its competing phases."], "structure": {"cell": {"a": 6.505, "b": 7.158, "c": 9.674, "beta": 104.04}, "sites": [["La", "2e", 0.2017, 0.25, 0.0848], ["La", "2e", 0.715, 0.25, 0.6079], ["La", "4f", 0.2256, 0.0013, 0.7449], ["Co", "2e", 0.9742, 0.25, 0.8402], ["Sn", "2e", 0.1956, 0.25, 0.4384], ["Sn", "2e", 0.6491, 0.25, 0.9462]], "relaxed_in": "r²SCAN", "starting_structure": "a calculated one from the Alexandria database"}, "values": {"magnetic_order": "none", "kind_of_order_is_decided_in_this_method": true, "net_moment_μB_per_formula_unit": 0.0}, "ground_state": {"method": "r²SCAN", "program": "dft", "energy_above_hull_meV_per_atom": 62}, "notes_on_the_results": {"notes": ["No lower state came from starting with parallel or opposed spins."]}}